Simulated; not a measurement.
{"formula": "Ti6NbAl5", "space_group": "Cmmm", "property": "magnetic ground state among collinear orders", "method": {"name": "r²SCAN", "program": "dft", "known_error": "On metals with no moment on V to Ni or in an f shell in our tests, it told rightly whether a magnet has a net moment or is an antiferromagnet in 4 of 7, gave moments to 7 of 18 that have no magnetic order, and made weak magnets' moments several times too large. Its competing phases and elements may have used any of our builds. Put on one zero, their energies agreed within 0.13 meV per atom in nine of ten, but about one magnetic run in fifty ended in another state."}, "notes": ["The moments are spins alone, and a site's is that within a sphere whose radius is about 0.4 of its atom's shortest bond.", "A label such as Ti1 counts that element's sites, in the structure's order.", "The polarisation is averaged over about 0.1 eV."], "caution": "Some of these results are doubtful; see the notes after them.", "structure": {"cell": {"a": 4.536, "b": 13.661, "c": 6.311}, "sites": [["Ti", "4k", 0, 0, 0.2622], ["Ti", "8n", 0, 0.3317, 0.2423], ["Nb", "2b", 0.5, 0, 0], ["Al", "2c", 0.5, 0, 0.5], ["Al", "4i", 0, 0.1547, 0], ["Al", "4j", 0, 0.1702, 0.5]], "relaxed_in": "r²SCAN", "starting_structure": "a calculated one from the Alexandria database"}, "values": {"magnetic_order": "ferromagnetic", "kind_of_order_is_decided_in_this_method": false, "net_moment_μB_per_formula_unit": 0.62, "magnetisation_T": 0.037, "site_moments_μB": {"Ti1": 0.07, "Ti2": 0.09}, "spin_polarisation_at_fermi_level_percent": 19, "list_of_orders": [{"order": "parallel spins", "energy_meV_per_magnetic_atom": 0}, {"order": "no moments", "energy_meV_per_magnetic_atom": 0.2}]}, "ground_state": {"method": "r²SCAN", "program": "dft", "energy_above_hull_meV_per_atom": 42}, "notes_on_the_results": {"notes": ["By their coarse meshes of k-points, the list's energies can be several meV off.", "The magnetic order is undecided, since the lowest states are too close to rank with confidence. One of them has no moments, and the values are for another. DFT often gives a metal weak moments that the real one lacks, so this one's may not be real.", "This is the lowest state found from seven collinear starts. The list's distances and energies, per Ti, are from rougher runs with fewer k-points, on the structure relaxed from parallel spins. With the two compared states relaxed and with the full k-points, the best other state lies 0.3 meV per Ti higher."]}}